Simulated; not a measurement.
{"formula": "CsNp(SO4)2", "space_group": "P2_1/c", "property": "orbital make-up of the electronic states", "method": {"name": "r²SCAN+U (U = 1 eV on Np), with Löwdin's projections of the states", "program": "dft", "known_error": "We haven't tested it with a U on an f shell, and without a U another choice of orbitals often changes a share by 10 to 60% of itself, and typically moves a centre by 0.1 eV, or by 0.3 for an early metal's d and 0.7 for a metal's p."}, "notes": ["The DFT code projects the states on free atoms' orbitals, made orthogonal by Löwdin's method, and our own script averages over energy, so counts and shares are approximate.", "A shell's centre is the mean energy of the middle 80% of its filled states, over all its element's atoms, and its marks are the means around their 10% and 90% points. Its count includes its share of the bonds, so a formally empty shell has one too.", "What a shell has below the lowest energy that is counted, as in the 2s bands of N, O and F, is left out, so its count can be short.", "Energies are from the valence-band top, and states are counted down to −12 eV, or −17 for Cs 5p. A shell may have gaps between its marks, so its centre is a mean and needn't be a level. Weight in a distant band can pull a mark far out, and the centre too.", "The U lowers the filled states of the shell that it acts on and raises the empty ones, so these figures depend on its size.", "In reality the 5f states of Np are much changed by spin–orbit coupling and by correlation, which are left out, so their figures are only a rough guide.", "The shares of the highest filled and the lowest empty state are means over any states that are degenerate with them. Those within 0.3 eV can differ, since a flatter band nearby can outweigh that state.", "The rest of the states lies in shells that aren't named, such as most elements' outer s, or in no orbital, as between the atoms. Most metals' empty p shells aren't projected on, so their neighbours' counts and shares take in part of that weight.", "The empty d shell of Cs isn't projected on, so the other atoms' shares take in part of that weight.", "The d shell of Np is wide enough to take in part of the neighbours' states, so its weight in the filled states can be too high.", "These states are calculated without spin–orbit coupling, which would split Cs 5p.", "The remaining notes are on the crystal's structure and ground state.", "The ground state's moments on neptunium are the spins alone, without the orbital moments that spin–orbit coupling brings. The real moments on neptunium, and their order, may be quite different, or they may vanish.", "With spin–orbit coupling a gap in r²SCAN+U is usually too narrow, so it needn't be nearer the real one than the gap without.", "r²SCAN+U can choose the wrong magnetic order, or give one to a crystal that really has none."], "caution": "The crystal's structure or ground state is in some doubt; see the notes after the results.", "values": {"filled_shells": {"Cs 5p": {"electrons_per_atom": 6.0, "centre_eV": -7.47, "lower_mark_eV": -8.0, "upper_mark_eV": -6.4}, "Np 6d": {"electrons_per_atom": 1.1, "centre_eV": -6.16, "lower_mark_eV": -9.5, "upper_mark_eV": -3.1}, "Np 5f": {"electrons_per_atom": 4.2, "centre_eV": -0.13, "lower_mark_eV": -1.6, "upper_mark_eV": 0.0}, "S 3p": {"electrons_per_atom": 1.2, "centre_eV": -8.3, "lower_mark_eV": -8.7, "upper_mark_eV": -6.8}, "O 2p": {"electrons_per_atom": 4.8, "centre_eV": -5.0, "lower_mark_eV": -8.7, "upper_mark_eV": -2.7}}, "shares_within_0.3_eV_of_the_valence_band_top_percent": {"Np 5f": 96, "O 2p": 4}, "shares_within_0.3_eV_of_the_conduction_band_bottom_percent": {"Np 5f": 93, "Np 6d": 3, "O 2p": 2, "the rest": 2}, "shares_of_the_highest_filled_state_percent": {"Np 5f": 93, "O 2p": 6, "Np 6d": 1}, "shares_of_the_lowest_empty_state_percent": {"Np 5f": 96, "Np 6d": 2, "O 2p": 1, "the rest": 1}, "other_spins_edge_below_the_valence_band_top_eV": 2.37, "other_spins_edge_above_the_conduction_band_bottom_eV": 0.82, "top_and_bottom_have_opposite_spins": false}, "structure": {"cell": {"a": 5.439, "b": 14.623, "c": 10.706, "beta": 119.33}, "sites": [["Cs", "4e", 0.1703, 0.259, 0.4233], ["Np", "4e", 0.4233, 0.0004, 0.7324], ["S", "4e", 0.1512, 0.5794, 0.4091], ["S", "4e", 0.1868, 0.5964, 0.9223], ["O", "4e", 0.1016, 0.1356, 0.6536], ["O", "4e", 0.1608, 0.005, 0.4311], ["O", "4e", 0.1546, 0.0979, 0.1561], ["O", "4e", 0.2015, 0.0183, 0.8915], ["O", "4e", 0.2735, 0.6326, 0.3344], ["O", "4e", 0.2886, 0.6043, 0.5626], ["O", "4e", 0.3386, 0.6326, 0.0704], ["O", "4e", 0.3415, 0.6182, 0.8452]], "relaxed_in": "r²SCAN+U (U = 1 eV on Np)", "starting_structure": "a measured one from the Crystallography Open Database"}, "ground_state": {"method": "r²SCAN+U", "program": "dft", "energy_above_hull_meV_per_atom": 0, "magnetic_order": "ferromagnetic", "kind_of_order_is_decided_in_this_method": false}, "notes_on_the_results": {"notes": ["The highest energy at which Cs 5p holds most of the states is −7.16 eV, and the next band begins 1.00 eV above that.", "The remaining notes are on the crystal's structure and ground state.", "The magnetic order is undecided, since the lowest states are too close to rank with confidence.", "The electrons with a U may settle in several states, and this is the lowest that a search found in this cell.", "The ground state's band edges weren't searched for again with spin–orbit coupling, so its gap with that may be too wide."]}, "run_times": {"this_property": ["r²SCAN+U single point with density of states (48 atoms, 45 k-points, 240-point k-mesh for the density of states, spin-polarised): 7.0 min on 16 vCPUs (AMD EPYC)."]}}